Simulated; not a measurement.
{"step": "SiHF2* → SiHF* + F*", "face": "Rh(211)", "about": "Part of a network of reactions for the thermal atomic layer deposition of Rh on itself. The slab was cut from the crystal at rev-vdW-DF2's lattice (a = 3.811 Å), and is 8.4 Å thick, with its lowest 50% of atoms held. It has (111) terraces three atoms wide, between (100) steps. In rev-vdW-DF2's tests of this slab with Cl, CO and an adatom, a finer k-mesh than the energies' moved an energy of adsorption by up to 0.02 eV (1.3%), a wider cell (where the site was the same) by 0.006 eV (0.4%), and more held layers by 0.03 eV (1.7%), where the percentages are of those energies' mean size. The clean slab has no moment in rev-vdW-DF2, but r²SCAN+rVV10 has a magnetic state that is 2 meV an atom lower, which isn't used.", "method": "Plane-wave PAW DFT in our DFT code. rev-vdW-DF2 made the structures and vibrations, from starts that learned potentials proposed, and r²SCAN+rVV10, optB88-vdW and RPBE are single points on those structures. optB88-vdW is close kin to rev-vdW-DF2, so their agreement shows little, and RPBE has no dispersion, so it binds large fragments too weakly. A star marks what is adsorbed. Each fragment is alone in its cell on a clean face, where a film that grows is crowded and rough. Energies are electronic, with no zero-point energy unless they say so. The slab is Rh72, with its lowest 36 atoms held, in a cell of 1.07 nm² by 25 Å, with a dipole correction. Its k-mesh is 2×2 shifted for structures and 3×3 for energies, which are extrapolated from a Gaussian smearing of 0.2 eV. Each energy had a search for lower electronic states. rev-vdW-DF2's also tested for a magnet, and the other methods have spin only where it found one. Wavenumbers are with the slab held still, so by the reduced mass the stretch of a bond to one of its atoms is too low, by up to about half where that atom is much the lighter. Reactants and products are each at their lowest found, and apart, from runs that aren't among those timed here. Atoms count as bonded within 1.22 times the sum of their covalent radii plus 0.1 Å, and hollows of different stacking aren't told apart.", "search": "The learned potential PET-MAD began 36 scans and 80 guesses with the bonds half made, and refined the lowest. Another learned potential climbed from 32 copies of the lowest tops. DFT tried 2 of the lowest paths, and a lower one may exist. Moves between sites and conformers are taken to be faster than the step. One calculator jumped between all these structures, which is the likely cause of any warning on its trajectory's energy.", "known_errors": ["Against 15 barriers of small molecules on Ru, Rh, Ir and NiAl, derived from measurements (three are those of functionals that match molecular beams, one of them RPBE), the mean absolute error was 0.41 eV (46% of the mean size) in rev-vdW-DF2, 0.50 (55%) in r²SCAN+rVV10, 0.35 (39%) in optB88-vdW and 0.16 (18%) in RPBE. On average rev-vdW-DF2 put the 7 from the gas 0.56 eV (77%) too low, the 5 splittings on the surface 0.29 eV (31%) too low and the 3 recombinations 0.28 eV (22%) too high. In rev-vdW-DF2, 29 differences between them of over 0.2 eV (0.87 on average) were 58% off, and 86% had the right sign. So rev-vdW-DF2 missed our pass mark (0.2 eV and 25%, with differences under 50% off and 85% right in sign). RPBE met it. Trends between faces are barely tested. No measured case had a halogen, a precursor or a large ligand, or was on Mo or a silicide.", "A random 162 steps were searched again on PET-MAD alone, about three times as hard and from another seed. In rev-vdW-DF2 its top was over 0.1 eV lower (about 14% of a typical barrier) in 24, and that much higher in 11. Only 10 of the lower ones were converged saddles that lead to the products, and those were at most 0.5 eV lower.", "As a test of the program alone, VASP made r²SCAN+rVV10 single points on the same structures for 1099 steps of smaller fragments without spin. Its barriers differed from our DFT code's by a mean 0.004 eV (0.6% of their mean size), and by at most 0.03."], "outcome": "On the lowest proposed path DFT couldn't converge this step's saddle, so the barrier is only an estimate, which may be too high or too low. The top is no stationary point: DFT relaxed it with its reacting coordinates held where PET-MAD's path was highest, and with springs on any other bond within the adsorbate that was about to part. ", "reaction_energy_eV": {"rev-vdW-DF2": -0.07, "r²SCAN+rVV10": -0.31, "optB88-vdW": 0.17, "RPBE": 0.14, "range": "0.48 eV, 278% of their mean size (0.48 eV without RPBE)", "signs": "differ"}, "in_rev-vdW-DF2": {"apart": {"SiHF2*": "Si to 1 Rh", "F*": "F to 2 Rh", "SiHF*": "Si to 4 Rh; H to 3 Rh"}, "at_the_top": {"bonds_to_the_slab_Å": {"Si2–Rh(s)": [2.35, 2.35, 3.04], "F4–Rh(s)": [1.97]}, "own_bonds_Å": {"F1–Si2": 1.63, "Si2–H3": 1.49}, "bader_charge_e": 0.0, "bader_charges_e": {"F1": -0.86, "Si2": 2.07, "H3": -0.6, "F4": -0.61}, "work_function_eV": {"clean": 5.15, "with_it": 5.62}, "d_band_centre_of_the_bonded_atoms_when_clean_eV": -1.8, "largest_move_of_a_slab_atom_Å": 0.11, "wavenumbers_cm-1": "88i 21 64 139 165 194 304 446 559 757 769 2115", "structure_Å": "F1 0.00 0.00 1.72; Si2 1.38 -0.26 0.90; H3 2.38 -0.55 1.97; F4 0.82 -2.68 1.84; Rh(s) 1.49 -1.17 -1.26; Rh(s) 1.86 1.43 -0.65; Rh(s) 3.97 -0.30 -0.70; Rh(s) 0.06 -2.94 0.05"}}, "notes": ["Past the top further bonds part, to give SiF* + F* + H*, so the path doesn't end at the equation's products, and any backward rate follows only from detailed balance."], "run_times": ["a search for a fragment's poses with the learned potential PET-MAD (76 atoms): 638 s on 16 vCPUs (Intel Xeon).", "a search for a step's saddles with the learned potential PET-MAD (76 atoms): 2,814 s on 16 vCPUs (AMD EPYC).", "rev-vdW-DF2 search for a saddle and its ends in our DFT code, with the learned potential PET-MAD choosing the steps, 2 runs (76 atoms): 595 to 13,129 s each on 16 vCPUs (Intel Xeon).", "rev-vdW-DF2 relaxation of a slab in our DFT code (72 atoms): 34 s on 16 vCPUs (AMD EPYC).", "rev-vdW-DF2 single point on a slab in our DFT code, with a search for lower electronic states, 3 runs (72 to 76 atoms): 25 to 1,178 s each on 16 vCPUs (AMD EPYC, Intel Xeon).", "r²SCAN+rVV10 single point on a slab in our DFT code, with a search for lower electronic states, 2 runs (72 to 76 atoms): 122 to 177 s each on 16 vCPUs (AMD EPYC).", "optB88-vdW single point on a slab in our DFT code, with a search for lower electronic states, 2 runs (72 to 76 atoms): 38 to 45 s each on 16 vCPUs (AMD EPYC).", "RPBE single point on a slab in our DFT code, with a search for lower electronic states, 2 runs (72 to 76 atoms): 29 to 89 s each on 16 vCPUs (AMD EPYC, Intel Xeon).", "searches for saddles and their ends with a learned potential, and not DFT (76 atoms): 15 s on one shared H100.", "rev-vdW-DF2 force constants of an adsorbate by finite differences in our DFT code (76 atoms): 611 s on 16 vCPUs (Intel Xeon)."]}